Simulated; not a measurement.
{"formula": "Tl4GeSiSe6", "space_group": "P1", "property": "spin–orbit splittings at the band edges", "method": {"name": "r²SCAN with spin–orbit coupling", "program": "dft", "known_error": "In our tests on 11 semiconductors with no atom heavier than tellurium, r²SCAN's split-off energies were typically 5% under the measured ones (in Carrier and Wei, arXiv:cond-mat/0403409), while its gaps are usually too narrow, and its spin splittings have had only one test against measurement (Sakano et al., arXiv:1205.3005)."}, "notes": ["The bands, and so the gap, were made self-consistent with spin–orbit coupling, with no atom moved.", "Coordinates of k are in the reciprocal axes of the conventional cell.", "The remaining notes are on the crystal's structure and ground state.", "The gap in r²SCAN+rVV10 is typically 20 to 30% too narrow, by our tests."], "values": {"r²SCAN_gap_without_the_coupling_eV": 1.44, "r²SCAN_gap_with_the_coupling_eV": 1.37, "valence_top_at": "near k = (0.57, 0.35, −0.02)", "conduction_bottom_at": "near k = (0.01, −0.22, 0.54)", "valence_spin_splitting_meV": 5, "conduction_spin_splitting_meV": 33}, "structure": {"cell": {"a": 6.885, "b": 6.84, "c": 8.713, "alpha": 91.09, "beta": 68.76, "gamma": 66.8}, "sites": [["Tl", "1a", 0, 0, 0], ["Tl", "1a", 0.1368, 0.2649, 0.4369], ["Tl", "1a", 0.6326, 0.6215, 0.2258], ["Tl", "1a", 0.7756, 0.8828, 0.6642], ["Ge", "1a", 0.4544, 0.4885, 0.6471], ["Si", "1a", 0.3177, 0.3938, 0.0164], ["Se", "1a", 0.1142, 0.4689, 0.8451], ["Se", "1a", 0.1291, 0.6552, 0.2442], ["Se", "1a", 0.3674, 0.8394, 0.6001], ["Se", "1a", 0.3998, 0.0559, 0.0654], ["Se", "1a", 0.6528, 0.4087, 0.8332], ["Se", "1a", 0.6538, 0.2158, 0.413]], "relaxed_in": "r²SCAN+rVV10", "starting_structure": "a calculated one from the Open Quantum Materials Database"}, "ground_state": {"method": "r²SCAN+rVV10", "program": "dft", "energy_above_hull_meV_per_atom": 0, "magnetic_order": "none"}, "notes_on_the_results": {"notes": ["Without the coupling, neither edge is a threefold level that lies clear of the other bands, so no split-off energy is given.", "Spins at the valence edge: the band's two branches lie 5.1 meV apart. The edge is a valley away from the k-points at which time reversal makes them meet, so it has no linear coefficient. Of such points the band comes nearest to the edge at the zone-boundary point k = (0.5, 0.5, 0), 27 meV lower, near which its branches part by 2αk, with α of 0.07 eV Å roughly along [3 −1 −1], under 0.05 roughly along [0 1 3], and next to nothing at right angles to both.", "Spins at the conduction edge: the band's two branches lie 33 meV apart, with their spins roughly along [1 0 0]. The edge is a valley away from the k-points at which time reversal makes them meet, so it has no linear coefficient. Of such points the band comes nearest to the edge at Γ, 45 meV higher, near which its branches part by 2αk, with α of 0.37 eV Å roughly along [1 −3 −2] and next to nothing across it."]}, "run_times": {"this_property": ["r²SCAN single point (12 atoms, 36 k-points): 38 s on 4 vCPUs (Intel Xeon).", "r²SCAN single point (12 atoms, 120 k-points): 25 s on 16 vCPUs (Intel Xeon).", "r²SCAN single point with band energies, 2 runs (12 atoms, 36 k-points): 30 s (bands at 106 k-points) and 31 s (bands at 74 k-points) on 16 vCPUs (Intel Xeon).", "r²SCAN single point with band energies, 2 runs (12 atoms, 36 k-points): 39 s (bands at 10 k-points) and 55 s (bands at 30 k-points) on 4 vCPUs (Intel Xeon).", "r²SCAN+SOC single point with band energies (12 atoms, 36 k-points, with a search for the band edges over many further k-points): 3.5 min on 16 vCPUs (Intel Xeon).", "Together these used 87 vCPU-minutes."]}}